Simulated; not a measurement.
{"subject": "A step of wet etching: the Si–N bond of Si(SiH₃)(NH₂)₂–NHSiH₃, attacked in water by OH⁻, with 3 further water molecules", "context": "The cluster is a free molecule that stands for one site of silicon-rich nitride, with no lattice to hold it. The etchant is met in TMAH, KOH and ammonia baths. Clusters and etchants are crossed systematically, so this needn't be a workable etch, and one step's rate isn't a film's etch rate.", "cluster_smiles": "N[Si:1](N)([SiH3])[NH:2][SiH3]", "etchant_smiles": "[OH-:3]", "numbered_atoms": "1 is the centre, 2 leaves it, and 3 or an atom like it attacks. Protons on N, O, S and halogens are free to move, so the names are of the starting forms.", "total_charge": -1, "method": {"search": "A learned potential (OrbMol-v2), with a correction for the solvent that we fitted to DFT, searched at random for the complexes, intermediates and saddles, with protons passing directly or by way of the other molecules. It kept only paths on which the named etchant breaks the named bond, though a water may bind the centre too, and which leave the cluster's other bonds whole. So an attack by another of the molecules, on another bond or on a capping group may be faster. Most of that search ran on a quicker network that we taught to copy the potential, which then refined the lowest. All structures are closed shells, so no path by way of radicals, or of the solid's own electrons and holes, was searched.", "structures_and_vibrations": "B3LYP-D4 in PySCF, in a C-PCM continuum of water with SMD's radii (but at least 2 Å for metals), then converged the lowest candidates, followed each saddle downhill to both its ends by relaxations in short steps, and gave the vibrations, by differences of its forces. Its basis is def2-SVP on H to F, and def2-TZVP on heavier atoms without the main groups' f functions, with diffuse functions on N, chalcogens and halogens. Every structure, vibration and energy here is from DFT or beyond. ", "energies": "Final energies are single points by PySCF, in the def2-TZVPD basis with density fitting, in SMD's continuum of water at 25 °C, with SMD18's radii for Br and I and at least 2 Å for each metal. Elements past Kr have def2's scalar-relativistic core potentials, and there is no other relativity, no spin–orbit coupling and no counterpoise correction. The second continuum is C-PCM, with 1.2 times the van der Waals radii (1.32 Å for H, and at least 2.4 Å for metals) and no surface tensions. The values in a vacuum are on the same structures. There most ions with two or more negative charges don't bind their last electrons, which only the basis holds in. CCSD(T) is a composite estimate of its basis limit in a vacuum, with ωB97M-V's solvation energy added: Hartree–Fock in quadruple zeta, MP2's correlation extrapolated from triple and quadruple zeta (both by PySCF), and Psi4's DLPNO-CCSD(T) less its local MP2 in triple zeta, with its normal cut-offs, but for a tight one on pairs and looser ones on triples. The bases are jun-cc-pV(n+d)Z for H, B to F and Al to Cl, cc-pwCVnZ for the d block, and aug-cc-pwCVnZ less its highest diffuse shell for the heavier p block, with core potentials from Cu on. The d block's outer cores and the heavier p block's d shells are correlated, and other cores are frozen. On 14 small reactions of ours, the local approximation was 0.014 eV (0.6% of their mean size) from canonical CCSD(T) on average, and at most 0.04 eV (3%), and bound every complex a little too weakly.", "charges_and_bond_orders": "Charges, Wiberg's bond orders (both in intrinsic atomic orbitals) and frontier levels are ωB97M-V's in SMD. Atoms are numbered by their lines in that point's own structure, and angles are in degrees.", "free_energies": "A free energy adds to each method's energy the zero-point and thermal terms of a rigid rotor and harmonic oscillator, with Grimme's free-rotor entropy for soft modes, at 1 mol/L. Each state is the lowest arrangement that was found for it, with no symmetry number or entropy of conformers, so values are for one bond. Changes of conformer and of hydrogen bonds, the moves of protons away from an intermediate's centre or within the reactants' and products' complexes, and a metal's uptake of water are all taken to be fast.", "barriers_and_rates": "The barrier is the largest rise in free energy along the path, from the separate reactants, their complex, or any intermediate that is reached before that rise's top. B3LYP-D4, with estimated thermal terms, judges which minima off the path are so reached. But where such a minimum seemed deep enough to raise the barrier, and its way in lay within about 30 kJ/mol of that top, ωB97M-V at 25 °C settles it for all methods. Every method's barrier is along the path that is lowest by ωB97M-V, which needn't be its own lowest. Rates are Eyring's, with no tunnelling or recrossing. The continuum is that of pure water at 25 °C at every temperature, which is a rough stand-in for a hot or concentrated bath, and its own entropy is counted in the energy. Bringing molecules together costs a gas's entropy here, so a barrier from the separate reactants probably grows too fast with temperature, by roughly 15 kJ/mol in 100 K, and these rates give no reliable activation energy."}, "known_errors": "These calculations missed their check against measurements, in every method. On 31 measured rates of molecules in water, ωB97M-V's barriers are 13 kJ/mol (17%) off on average, which is over a hundredfold in rate. It orders 49 of 53 clearly different pairs of molecules' rates rightly, but its differences are about as far off as the measured ones are large. Against 19 etch rates of Si, Ge and their compounds, each taken as one site's barrier, it's 27 kJ/mol (30%) off, and orders only 16 of 21 clear pairs rightly, so it doesn't predict selectivities. Its 22 activation energies are 30 kJ/mol (51%) too low on average. No molecule tested an oxidation, fluoride's attack on Si, or any bond of Si or Ge but Si–O, and nothing tested HfO₂, ZrO₂, a low-k film or any III–V compound but AlN. For Si–N bonds, ωB97M-V's barriers are 38 kJ/mol (40%) too low on average against six etch rates of silicon nitride, and they wrongly make it faster than silica in dilute HF. Water's own path also runs in such a bath, so a barrier above water's doesn't mean that this etchant slows the step. In our own tests, three new searches in place of the one, with an earlier and less thorough way of following them up, moved 102 barriers by 4 kJ/mol (6%) on average, 13 of them by over 10, and by at most 26. Converging and vibrating the structures again in a triple-zeta basis on every atom moved 21 smaller cases' barriers by 1.2 kJ/mol (1.4%) on average, and by at most 4. The forces leave out the grid's response. Adding it, on a finer grid, moved 34 structures' free energies by 0.3 kJ/mol on average (0.4% of a typical barrier), and by at most 3.", "separate_reactants": {"about": "The zero of every level is the cluster alone at 1 mol/L, and the etchant together with its waters at 1 mol/L, each in the continuum.", "cluster": {"centre": "Si2", "centre's_charge": 1.38, "centre's_neighbours": [{"atoms": "Si2–N5", "group": "NH(Si), which leaves", "length_ang": 1.729, "bond_order": 0.77, "charge": -1.19, "hydrogen_bonds_accepted": 0}, {"atoms": "Si2–N1", "group": "NH₂", "length_ang": 1.723, "bond_order": 0.83, "charge": -1.04, "hydrogen_bonds_accepted": 0, "angle_from_the_leaving_atom": 106}, {"atoms": "Si2–N3", "group": "NH₂", "length_ang": 1.726, "bond_order": 0.81, "charge": -1.04, "hydrogen_bonds_accepted": 0, "angle_from_the_leaving_atom": 103}, {"atoms": "Si2–Si4", "group": "SiH₃", "length_ang": 2.352, "bond_order": 0.91, "charge": 0.29, "angle_from_the_leaving_atom": 114}], "highest_filled_eV": -9.149, "lowest_empty_eV": 0.913}, "etchant_with_its_waters": {"molecules": "OH⁻ + 3 H₂O", "highest_filled_eV": -9.85}}, "mechanism": "associative: the centre takes a new group, and the bond breaks afterwards", "lowest_path_found": [{"point": "the reactants' complex", "molecules": "Si₃H₁₁N₃ + OH⁻ + 3 H₂O", "free_energy_at_25_C_kJ_per_mol": {"ωB97M-V": 34.1, "PBE0-D3(BJ)": 29.1, "r²SCAN-D4": 26.7, "LC-ωPBE-D3(BJ)": 36.1, "ωB97M-V in C-PCM": 37.8}, "energy_without_thermal_terms_by_ωB97M-V_kJ_per_mol": -35.1, "centre": "Si2", "centre's_charge": 1.38, "centre's_neighbours": [{"atoms": "Si2–N5", "group": "NH(Si), which leaves", "length_ang": 1.726, "bond_order": 0.79, "charge": -1.19, "hydrogen_bonds_accepted": 1}, {"atoms": "Si2–N1", "group": "NH₂", "length_ang": 1.736, "bond_order": 0.8, "charge": -1.01, "hydrogen_bonds_accepted": 1, "angle_from_the_leaving_atom": 111}, {"atoms": "Si2–N3", "group": "NH₂", "length_ang": 1.727, "bond_order": 0.8, "charge": -1.04, "hydrogen_bonds_accepted": 0, "angle_from_the_leaving_atom": 105}, {"atoms": "Si2–Si4", "group": "SiH₃", "length_ang": 2.354, "bond_order": 0.9, "charge": 0.29, "angle_from_the_leaving_atom": 110}]}, {"point": "saddle 1", "what": "Between the two ends of its descents, Si2–O8 forms.", "unstable_mode_per_cm": "110i", "that_mode_mostly_changes": ["Si2–O8"], "free_energy_at_25_C_kJ_per_mol": {"ωB97M-V": 49.2, "PBE0-D3(BJ)": 53.2, "r²SCAN-D4": 45.8, "LC-ωPBE-D3(BJ)": 56.4, "ωB97M-V in C-PCM": 49.4}, "energy_without_thermal_terms_by_ωB97M-V_kJ_per_mol": -25.8, "centre": "Si2", "centre's_charge": 1.37, "centre's_neighbours": [{"atoms": "Si2–N5", "group": "NH(Si), which leaves", "length_ang": 1.735, "bond_order": 0.77, "charge": -1.17, "hydrogen_bonds_accepted": 0}, {"atoms": "Si2–N1", "group": "NH₂", "length_ang": 1.772, "bond_order": 0.72, "charge": -1.05, "hydrogen_bonds_accepted": 0, "angle_from_the_leaving_atom": 98}, {"atoms": "Si2–N3", "group": "NH₂", "length_ang": 1.751, "bond_order": 0.76, "charge": -1.0, "hydrogen_bonds_accepted": 1, "angle_from_the_leaving_atom": 119}, {"atoms": "Si2–Si4", "group": "SiH₃", "length_ang": 2.339, "bond_order": 0.89, "charge": 0.29, "angle_from_the_leaving_atom": 114}, {"atoms": "Si2–O8", "group": "OH", "length_ang": 2.433, "bond_order": 0.18, "charge": -0.9, "hydrogen_bonds_accepted": 2, "angle_from_the_leaving_atom": 79}]}, {"point": "intermediate 1", "what": "an adduct", "molecules": "Si₃H₁₂N₃O⁻ + 3 H₂O", "free_energy_at_25_C_kJ_per_mol": {"ωB97M-V": 20.3, "PBE0-D3(BJ)": 24.7, "r²SCAN-D4": 20.5, "LC-ωPBE-D3(BJ)": 29.8, "ωB97M-V in C-PCM": 20.1}, "energy_without_thermal_terms_by_ωB97M-V_kJ_per_mol": -62.1, "centre": "Si2", "centre's_charge": 1.46, "centre's_neighbours": [{"atoms": "Si2–N5", "group": "NH(Si), which leaves", "length_ang": 1.774, "bond_order": 0.72, "charge": -1.16, "hydrogen_bonds_accepted": 0}, {"atoms": "Si2–N1", "group": "NH₂", "length_ang": 1.777, "bond_order": 0.72, "charge": -0.98, "hydrogen_bonds_accepted": 1, "angle_from_the_leaving_atom": 121}, {"atoms": "Si2–N3", "group": "NH₂", "length_ang": 1.778, "bond_order": 0.72, "charge": -1.0, "hydrogen_bonds_accepted": 1, "angle_from_the_leaving_atom": 118}, {"atoms": "Si2–Si4", "group": "SiH₃", "length_ang": 2.515, "bond_order": 0.71, "charge": 0.09, "angle_from_the_leaving_atom": 91}, {"atoms": "Si2–O7", "group": "OH", "length_ang": 1.812, "bond_order": 0.48, "charge": -0.9, "hydrogen_bonds_accepted": 1, "angle_from_the_leaving_atom": 90}]}, {"point": "saddle 2", "what": "Between the two ends of its descents, Si2–N5 breaks and H24 moves from O8 to N5.", "unstable_mode_per_cm": "1075i", "that_mode_mostly_changes": ["O8–H24", "N5–H24"], "free_energy_at_25_C_kJ_per_mol": {"ωB97M-V": 50.5, "PBE0-D3(BJ)": 48.5, "r²SCAN-D4": 39.9, "LC-ωPBE-D3(BJ)": 52.9, "ωB97M-V in C-PCM": 55.2}, "energy_without_thermal_terms_by_ωB97M-V_kJ_per_mol": -24.2, "centre": "Si2", "centre's_charge": 1.4, "centre's_neighbours": [{"atoms": "Si2–N5", "group": "NH₂(Si), which leaves", "length_ang": 2.015, "bond_order": 0.44, "charge": -1.05, "hydrogen_bonds_accepted": 0}, {"atoms": "Si2–N1", "group": "NH₂", "length_ang": 1.739, "bond_order": 0.79, "charge": -1.02, "hydrogen_bonds_accepted": 0, "angle_from_the_leaving_atom": 87}, {"atoms": "Si2–N3", "group": "NH₂", "length_ang": 1.768, "bond_order": 0.72, "charge": -1.0, "hydrogen_bonds_accepted": 1, "angle_from_the_leaving_atom": 89}, {"atoms": "Si2–Si4", "group": "SiH₃", "length_ang": 2.377, "bond_order": 0.84, "charge": 0.22, "angle_from_the_leaving_atom": 92}, {"atoms": "Si2–O9", "group": "OH", "length_ang": 1.791, "bond_order": 0.54, "charge": -0.97, "hydrogen_bonds_accepted": 0, "angle_from_the_leaving_atom": 176}], "other_changing_bonds": [{"atoms": "N5–H24", "length_ang": 1.279, "bond_order": 0.45}, {"atoms": "O8–H24", "length_ang": 1.248, "bond_order": 0.41}]}, {"point": "the products' complex", "molecules": "Si₂H₇N₂O⁻ + SiH₅N + 3 H₂O", "free_energy_at_25_C_kJ_per_mol": {"ωB97M-V": -23.1, "PBE0-D3(BJ)": -23.4, "r²SCAN-D4": -30.1, "LC-ωPBE-D3(BJ)": -17.1, "ωB97M-V in C-PCM": -19.0}, "energy_without_thermal_terms_by_ωB97M-V_kJ_per_mol": -90.2, "centre": "Si2", "centre's_charge": 1.45, "centre's_neighbours": [{"atoms": "Si2–N5", "group": "NH₂(Si), which leaves", "length_ang": 3.902, "bond_order": 0, "charge": -1.02, "hydrogen_bonds_accepted": 1}, {"atoms": "Si2–N1", "group": "NH₂", "length_ang": 1.742, "bond_order": 0.75, "charge": -1.06, "hydrogen_bonds_accepted": 0}, {"atoms": "Si2–N3", "group": "NH₂", "length_ang": 1.754, "bond_order": 0.74, "charge": -1.02, "hydrogen_bonds_accepted": 1}, {"atoms": "Si2–Si4", "group": "SiH₃", "length_ang": 2.367, "bond_order": 0.85, "charge": 0.22}, {"atoms": "Si2–O7", "group": "O", "length_ang": 1.601, "bond_order": 0.94, "charge": -1.05, "hydrogen_bonds_accepted": 3}], "imaginary_modes_counted_as_real_per_cm": ["65i"]}], "barrier": {"at_25_C_kJ_per_mol": {"ωB97M-V": 50.5, "PBE0-D3(BJ)": 53.2, "r²SCAN-D4": 45.8, "LC-ωPBE-D3(BJ)": 56.4, "ωB97M-V in C-PCM": 55.2}, "range_over_the_methods_kJ_per_mol": 10.6, "that_range_as_percent_of_ωB97M-V's_barrier": 21, "by_ωB97M-V_it_runs": "from the separate reactants to saddle 2", "its_parts_by_ωB97M-V_kJ_per_mol": {"energy_in_a_vacuum": -66.8, "the_continuum": 42.6, "zero_point_energy": 11.9, "thermal_enthalpy": -6.6, "minus_T_times_entropy": 69.5}, "the_same_rise_by_the_structures'_B3LYP-D4_kJ_per_mol": 67.8}, "rates": [{"celsius": 25, "barrier_by_ωB97M-V_kJ_per_mol": 50.5, "log10_of_the_rate_per_second_with_1_mol_per_L_of_etchant": {"ωB97M-V": 3.9, "PBE0-D3(BJ)": 3.5, "r²SCAN-D4": 4.8, "LC-ωPBE-D3(BJ)": 2.9, "ωB97M-V in C-PCM": 3.1}, "log10_of_the_dilute_rate_constant_from_the_separate_reactants_by_ωB97M-V_L_per_mol_s": 3.9}, {"celsius": 80, "barrier_by_ωB97M-V_kJ_per_mol": 62.7, "log10_of_the_rate_per_second_with_1_mol_per_L_of_etchant": {"ωB97M-V": 3.6, "PBE0-D3(BJ)": 3.3, "r²SCAN-D4": 4.4, "LC-ωPBE-D3(BJ)": 2.8, "ωB97M-V in C-PCM": 2.9}}], "other_minima": [{"point": "intermediate 2", "what": "an adduct", "molecules": "Si₃H₁₃N₃O + OH⁻ + 2 H₂O", "free_energy_at_25_C_kJ_per_mol": {"ωB97M-V": 14.9, "PBE0-D3(BJ)": 16.7, "r²SCAN-D4": 8.4, "LC-ωPBE-D3(BJ)": 19.5, "ωB97M-V in C-PCM": 20.3}, "energy_without_thermal_terms_by_ωB97M-V_kJ_per_mol": -68.0, "centre": "Si2", "centre's_charge": 1.4, "centre's_neighbours": [{"atoms": "Si2–N5", "group": "NH(Si), which leaves", "length_ang": 1.746, "bond_order": 0.75, "charge": -1.18, "hydrogen_bonds_accepted": 0}, {"atoms": "Si2–N1", "group": "NH₂", "length_ang": 1.753, "bond_order": 0.76, "charge": -1.0, "hydrogen_bonds_accepted": 1, "angle_from_the_leaving_atom": 121}, {"atoms": "Si2–N3", "group": "NH₃", "length_ang": 2.086, "bond_order": 0.39, "charge": -0.78, "hydrogen_bonds_accepted": 0, "angle_from_the_leaving_atom": 87}, {"atoms": "Si2–Si4", "group": "SiH₃", "length_ang": 2.365, "bond_order": 0.86, "charge": 0.26, "angle_from_the_leaving_atom": 118}, {"atoms": "Si2–O9", "group": "OH", "length_ang": 1.77, "bond_order": 0.56, "charge": -0.94, "hydrogen_bonds_accepted": 0, "angle_from_the_leaving_atom": 94}]}], "net_reaction": {"about": "That bond's reaction with the neutral reagent, between separate molecules in the continuum with no explicit water, each at 1 mol/L but for water, which is pure. Against eight measured equilibria, ωB97M-V's net reactions are 28 kJ/mol (109%) too favourable for the four in which HF replaces a borate's OH, and 6 (47%) off on average for the rest.", "smiles": "N[Si](N)([SiH3])N[SiH3] + O >> N[SiH3] + N[Si](N)(O)[SiH3]", "free_energy_at_25_C_kJ_per_mol": {"ωB97M-V": -39.8, "PBE0-D3(BJ)": -36.5, "r²SCAN-D4": -43.4, "LC-ωPBE-D3(BJ)": -34.8, "CCSD(T)": -37.1, "ωB97M-V in C-PCM": -43.3}, "energy_without_thermal_terms_by_ωB97M-V_kJ_per_mol": -25.2}, "other_saddles_or_held_points": {"about": "These are the structures' own B3LYP-D4 energies, with no thermal terms, above the reactants' complex. None is on the paths above.", "list": [{"between": ["intermediate 2", "a side reaction's product"], "is_a_saddle": true, "energy_kJ_per_mol": 3.5, "changing_bonds_ang": ["N–Si 2.13", "O–H 1.18", "O–H 1.25"]}, {"between": ["intermediate 2", "intermediate 1"], "is_a_saddle": true, "energy_kJ_per_mol": 9.2, "changing_bonds_ang": ["N–H 1.34", "O–H 1.19"]}, {"between": ["intermediate 1", "an adduct"], "is_a_saddle": true, "energy_kJ_per_mol": 32.8, "changing_bonds_ang": ["N–H 1.28", "O–H 1.25"]}]}, "starts_in_the_search": 8970, "series": ["Si–NHSiH₃, with NH₂ or SiH₃ on the centre, in which what changes is the number of SiH₃ groups on the centre", "Si(SiH₃)(NH₂)₂–NHSiH₃ with each etchant"], "structures_ang": {"the separate cluster": ["N -1.863 0.759 1.102", "Si -0.339 0.239 0.487", "N 1.097 1.177 0.689", "Si 0.111 -1.832 1.507", "N -0.532 0.161 -1.229", "Si 0.711 0.241 -2.428", "H -2.314 1.584 0.705", "H -2.051 0.699 2.101", "H 1.603 1.142 1.572", "H 1.153 2.115 0.291", "H 0.296 -1.729 2.983", "H -1.001 -2.795 1.269", "H 1.352 -2.442 0.951", "H -1.458 -0.099 -1.568", "H 1.833 -0.691 -2.141", "H 0.105 -0.131 -3.733", "H 1.297 1.601 -2.558"], "the reactants' complex": ["N -0.665 2.292 0.946", "Si -0.809 1.138 -0.343", "N -1.221 1.922 -1.825", "Si -2.383 -0.432 0.433", "N 0.699 0.360 -0.661", "Si 1.938 0.947 -1.718", "O 0.007 -2.296 -1.797", "O 0.531 -3.418 0.672", "O 1.583 -1.253 1.518", "O 0.600 0.670 3.043", "H -1.527 2.635 1.373", "H -0.032 3.080 0.800", "H -1.297 1.368 -2.678", "H -1.949 2.634 -1.811", "H -2.962 -1.218 -0.691", "H -1.811 -1.401 1.408", "H -3.517 0.260 1.112", "H 0.176 1.263 2.383", "H 1.545 0.820 -3.144", "H 3.151 0.120 -1.488", "H 2.301 2.372 -1.488", "H 1.064 -0.225 0.129", "H 0.153 -2.777 -0.945", "H 0.199 -1.367 -1.553", "H -0.284 -3.532 1.183", "H 2.543 -1.342 1.605", "H 0.969 -2.553 1.049", "H 0.999 -0.071 2.486"], "saddle 1": ["N -0.836 -1.074 -2.287", "Si -0.157 -0.815 -0.671", "N -1.522 -1.389 0.264", "Si 1.800 -2.081 -0.472", "N 0.129 0.890 -0.804", "Si -0.566 1.975 -1.944", "O -2.964 0.890 1.166", "O 0.688 -0.308 1.554", "O 2.868 1.111 1.570", "O -0.707 1.558 2.670", "H -0.214 -0.903 -3.076", "H -1.305 -1.965 -2.450", "H -1.323 -1.736 1.200", "H -2.147 -2.039 -0.214", "H 2.051 -2.973 -1.653", "H 1.792 -2.999 0.706", "H 3.031 -1.246 -0.356", "H 0.649 1.319 -0.043", "H -0.124 3.346 -1.568", "H -2.053 1.975 -1.963", "H -0.119 1.734 -3.343", "H -2.534 0.088 0.769", "H 0.743 -1.079 2.136", "H -0.147 0.811 2.240", "H 3.428 0.760 0.863", "H 2.041 0.516 1.561", "H -0.261 2.381 2.422", "H -2.240 1.253 1.724"], "intermediate 1": ["N 1.277 -1.115 0.537", "Si -0.144 -0.196 -0.005", "N -0.100 0.751 -1.509", "Si -0.973 -2.191 -1.292", "N -1.633 -0.162 0.960", "Si -1.794 0.585 2.506", "O 0.492 1.222 0.927", "O 3.298 -0.588 -1.274", "O -2.686 1.826 -1.269", "O 3.049 1.878 0.163", "H 1.165 -2.124 0.615", "H 1.728 -0.773 1.388", "H 0.545 1.542 -1.541", "H -0.044 0.247 -2.392", "H -0.251 -2.525 -2.573", "H -2.412 -2.131 -1.740", "H -0.927 -3.499 -0.544", "H -2.347 -0.857 0.750", "H -1.827 2.072 2.455", "H -3.101 0.144 3.072", "H -0.746 0.204 3.492", "H 0.018 2.044 0.739", "H 2.563 -0.856 -0.639", "H 4.061 -1.127 -1.017", "H -1.763 1.505 -1.469", "H -2.864 1.363 -0.433", "H 3.286 1.097 -0.379", "H 2.131 1.665 0.471"], "saddle 2": ["N 0.523 -1.205 -1.024", "Si -0.645 -1.059 0.256", "N -0.232 -0.891 1.966", "Si -2.976 -0.963 -0.198", "N -0.443 0.936 0.058", "Si -0.831 1.634 -1.502", "O 2.588 -0.543 2.099", "O 1.949 1.580 0.550", "O -0.737 -2.846 0.346", "O 3.294 1.065 -1.686", "H 1.209 -0.485 -1.226", "H 0.879 -2.125 -1.267", "H 1.637 -0.823 2.113", "H -0.423 -0.006 2.433", "H -3.720 -1.817 0.784", "H -3.628 0.382 -0.108", "H -3.371 -1.503 -1.537", "H -1.016 1.383 0.780", "H -1.351 3.016 -1.325", "H -1.855 0.852 -2.238", "H 0.390 1.696 -2.340", "H -0.516 -1.657 2.576", "H 2.649 1.183 -2.398", "H 0.758 1.277 0.335", "H -1.394 -3.169 0.977", "H 2.513 0.294 1.573", "H 2.786 1.295 -0.852", "H 1.963 2.499 0.855"], "the products' complex": ["N 2.749 -1.025 -1.506", "Si 1.166 -0.438 -1.079", "N 0.662 0.744 -2.274", "Si -0.436 -2.170 -1.272", "N -1.385 1.138 1.419", "Si -2.434 0.052 2.262", "O 1.195 0.184 0.397", "O 1.039 -1.373 2.510", "O -1.826 1.796 -1.337", "O 1.553 2.802 0.546", "H 2.891 -1.375 -2.454", "H 3.211 -1.651 -0.846", "H 1.280 1.553 -2.377", "H 0.470 0.379 -3.209", "H -0.185 -3.254 -0.276", "H -0.388 -2.828 -2.614", "H -1.850 -1.738 -1.076", "H -0.467 0.765 1.122", "H -3.784 0.665 2.356", "H -2.512 -1.208 1.487", "H -2.013 -0.292 3.651", "H -1.249 2.059 1.839", "H 1.122 -0.796 1.689", "H 1.782 -1.991 2.455", "H -0.968 1.445 -1.692", "H -1.785 1.576 -0.375", "H 0.743 3.175 0.168", "H 1.420 1.807 0.487"], "intermediate 2": ["N 1.978 -0.649 0.534", "Si 0.879 -0.194 -0.753", "N 0.545 1.548 0.345", "Si 1.643 1.122 -2.563", "N -0.838 -0.486 -0.623", "Si -1.647 -1.960 -0.982", "O -0.936 0.922 2.704", "O 0.244 -1.437 2.724", "O 1.209 -1.716 -1.596", "O -2.798 1.416 0.998", "H 2.654 -1.376 0.308", "H 2.429 0.071 1.094", "H -0.077 2.189 -0.155", "H 1.407 2.071 0.521", "H 1.317 2.580 -2.498", "H 1.088 0.634 -3.862", "H 3.129 1.046 -2.709", "H -1.431 0.203 -0.156", "H -1.560 -2.352 -2.416", "H -1.183 -3.132 -0.190", "H -3.088 -1.759 -0.663", "H 0.093 1.361 1.271", "H -2.101 1.232 1.729", "H 0.855 -1.295 1.963", "H 0.854 -1.773 -2.493", "H -0.910 1.478 3.495", "H -3.526 0.805 1.181", "H -0.228 -0.548 2.790"]}, "run_times": ["search by a learned potential (OrbMol-v2) plus a model of solvation (28 atoms): 913 s on 32 vCPUs (AMD EPYC).", "convergence of saddles, with the descents to their ends, by B3LYP-D4 in C-PCM water, in PySCF, 4 runs (28 atoms): 742 to 1,080 s each on 8 vCPUs (AMD EPYC).", "relaxation of the lowest candidates by B3LYP-D4 in C-PCM water, in PySCF, 5 runs (28 atoms): 360 to 3,466 s each on 8 vCPUs (AMD EPYC, Intel Xeon).", "vibrations by B3LYP-D4 in C-PCM water, in PySCF, 7 runs (17 to 28 atoms): 169 to 1,750 s each on 16 vCPUs (AMD EPYC, Intel Xeon).", "search by a learned potential (OrbMol-v2) plus a model of solvation, 3 runs (11 to 17 atoms): 105 to 298 s each on 16 vCPUs (AMD EPYC, Intel Xeon).", "relaxation of the lowest candidates by B3LYP-D4 in C-PCM water, in PySCF, 5 runs (3 to 17 atoms): 17 to 209 s each on 4 vCPUs (AMD EPYC).", "vibrations by B3LYP-D4 in C-PCM water, in PySCF, 4 runs (3 to 13 atoms): 7 to 231 s each on 4 vCPUs (AMD EPYC, Intel Xeon).", "search by a learned potential (OrbMol-v2) plus a model of solvation, 2 runs (3 to 7 atoms): 10 to 22 s each on 4 vCPUs (AMD EPYC).", "def2-TZVPD single points in PySCF, in four functionals in SMD water, and in ωB97M-V also in C-PCM and a vacuum, 11 runs (3 to 28 atoms): 18 to 1,094 s each on 4 vCPUs (AMD EPYC, Intel Xeon)."]}